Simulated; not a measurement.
{"fragment": "BN", "formula": "BN", "face": "NiSi(111)", "about": "Part of a survey of atoms and small clusters of C, B, Si and P, some with N or O, which a precursor or co-reactant might leave in the thermal atomic layer deposition of NiSi on itself. The slab was cut from the crystal at rev-vdW-DF2's lattice (a = 5.156, b = 3.364, c = 5.600 Å), and is 8.2 Å thick, with its lowest 57% of atoms held and Ni and Si outermost. In rev-vdW-DF2 it had the lowest surface energy, by only 1 to 3%, of 39 endings of 9 low-index faces that aren't polar, each in its smallest cell, at chemical potentials midway between those of the film's equilibria with its two neighbouring solids. In rev-vdW-DF2's tests of this slab with Cl, CO and an adatom, a finer k-mesh than the energies' moved an energy of adsorption by up to 0.01 eV (0.8%), a wider cell (where the site was the same) by 0.009 eV (0.7%), and more held layers by 0.03 eV (2.3%), where the percentages are of those energies' mean size.", "method": "Plane-wave PAW DFT. rev-vdW-DF2 made the structures and vibrations, from starts that learned potentials proposed, and r²SCAN+rVV10, optB88-vdW and RPBE are single points on those structures. optB88-vdW is close kin to rev-vdW-DF2, so their agreement shows little, and RPBE has no dispersion, so it binds large fragments too weakly. A star marks what is adsorbed. Each fragment is alone in its cell on a clean face, where a film that grows is crowded and rough. Energies are electronic, with no zero-point energy unless they say so. The slab is Ni42Si48, with its lowest 51 atoms held, in a cell of 1.16 nm² by 22.5 Å, with a dipole correction. Its k-mesh is 2×2 shifted for structures and 3×3 shifted for energies, which are extrapolated from a Gaussian smearing of 0.2 eV. Each energy had a search for lower electronic states. rev-vdW-DF2's also tested for a magnet, and the other methods have spin only where it found one. Free molecules and solids were relaxed in rev-vdW-DF2 too, in cells and meshes of their own, and each method has one cutoff for them and the slab. Atoms count as bonded within 1.22 times the sum of their covalent radii plus 0.1 Å, and hollows of different stacking aren't told apart. Wavenumbers are with the slab held still, so by the reduced mass the stretch of a bond to one of its atoms is too low, by up to about half where that atom is much the lighter.", "search": "The learned potential PET-MAD relaxed 40 starts, which were made by docking it at random sites. It then tried 16 changes to the lowest. Another learned potential relaxed 48 more starts. DFT relaxed 5 of the proposed structures.", "known_errors": ["Against 9 binding energies of H, O and small molecules on Ru, Rh and Ir, derived from measurements, the mean absolute error was 0.33 eV (29% of the mean size) in rev-vdW-DF2, 0.49 (43%) in r²SCAN+rVV10, 0.33 (29%) in optB88-vdW and 0.29 (25%) in RPBE. In rev-vdW-DF2, all of them were too strong. RPBE's error is mostly that of NH₃ and two alkanes, which it binds too weakly or not at all. In rev-vdW-DF2, 7 differences between them of over 0.2 eV (0.61 on average) were 25% off, and 100% had the right sign. So rev-vdW-DF2 missed our pass mark (0.2 eV and 25%, with differences under 50% off and 85% right in sign). Trends between faces are barely tested. No measured case had a halogen, a precursor or a large ligand, or was on Mo or a compound.", "No measured case had B, Si, P, a bare cluster or a C–C scission, and the error in an energy of formation grows with each atom.", "A random 75 early fragments were searched again, about three times as hard and from another seed. In rev-vdW-DF2 that found a state over 0.1 eV lower (3% of a mean formation energy) in 6 of them, by at most 0.8 eV. The larger ones among them had had about 50 to 65 starts on PET-MAD, where later ones have 112."], "formation_energy_eV": {"reaction": "BH3(g) + NH3(g) → BN* + 3 H2(g)", "rev-vdW-DF2": -1.21, "r²SCAN+rVV10": -1.27, "optB88-vdW": -1.16, "RPBE": -0.56, "range": "0.71 eV, 68% of their mean size (0.11 eV without RPBE)", "signs": "agree"}, "in_rev-vdW-DF2": {"bonded": "B to 1 Ni and 2 Si; N to 2 Si", "bonds_to_the_slab_Å": {"B1–Ni(s)": [1.99], "B1–Si(s)": [2.0, 2.26], "N2–Si(s)": [1.8, 1.84]}, "own_bonds_Å": {"B1–N2": 1.4}, "bader_charge_e": -1.82, "bader_charges_e": {"B1": 0.4, "N2": -2.22}, "work_function_eV": {"clean": 4.92, "with_it": 4.96}, "d_band_centre_of_the_bonded_atoms_when_clean_eV": -1.9, "largest_move_of_a_slab_atom_Å": 0.47, "wavenumbers_cm-1": "360 386 467 517 576 1192", "poses_and_their_eV_above_it_on_the_structures_mesh": [["B to 1 Ni and 2 Si; N to 2 Si", 0.0], ["B to 1 Ni and 1 Si; N to 2 Si", 0.35], ["B to 1 Ni and 3 Si; N to 1 Ni and 1 Si", 0.36], ["B to 2 Si; N to 1 Ni and 1 Si", 0.4], ["B to 1 Ni and 1 Si; N to 1 Ni and 1 Si", 0.51]], "structure_Å": "B1 0.00 0.00 0.45; N2 1.27 0.52 0.74; Si(s) -0.50 -1.71 -0.45; Ni(s) -1.41 1.04 -0.48; Si(s) 0.83 1.96 -0.31; Si(s) 2.52 -0.31 -0.25"}, "run_times": ["a search for a fragment's poses with the learned potential PET-MAD (92 atoms): 268 s on 16 vCPUs (Intel Xeon).", "relaxations with a learned potential, and not DFT (92 atoms): 6 s on one shared H100.", "rev-vdW-DF2 relaxation of a slab, 6 runs (90 to 92 atoms): 40 to 253 s each on 16 vCPUs (AMD EPYC, Intel Xeon).", "rev-vdW-DF2 single point on a slab, with a search for lower electronic states, 3 runs (90 to 92 atoms): 17 to 437 s each on 16 vCPUs (AMD EPYC, Intel Xeon).", "r²SCAN+rVV10 single point on a slab, with a search for lower electronic states, 2 runs (90 to 92 atoms): 106 to 387 s each on 16 vCPUs (AMD EPYC, Intel Xeon).", "optB88-vdW single point on a slab, with a search for lower electronic states, 2 runs (90 to 92 atoms): 37 to 41 s each on 16 vCPUs (AMD EPYC).", "RPBE single point on a slab, with a search for lower electronic states, 2 runs (90 to 92 atoms): 27 to 46 s each on 16 vCPUs (AMD EPYC, Intel Xeon).", "rev-vdW-DF2 force constants of an adsorbate by finite differences in the DFT code (92 atoms): 148 s on 16 vCPUs (AMD EPYC)."]}